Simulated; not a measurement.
{"formula": "ZrFe4Ag", "space_group": "F-43m", "property": "relaxed structure and formation energy", "method": {"name": "r²SCAN", "program": "dft", "known_error": "On magnetic metals in our tests, it missed measured formation enthalpies by 0.08 eV per atom and volumes by 2% on average. Its competing phases and elements may have used any of our builds. Put on one zero, their energies agreed within 0.13 meV per atom in nine of ten, but about one magnetic run in fifty ended in another state."}, "notes": ["A learned potential took the relaxation's first steps, and DFT finished it. No distortion of lower symmetry was looked for, except any that an order of spins or orbitals brings, so the crystal may be unstable against one.", "The hull is built from a list of measured and predicted phases of these elements, in the same method. Most of those were relaxed by a learned potential and then loosely by DFT, which in a few left the potential's cell as it was.", "In our tests the cohesive energies of 22 transition metals missed by 0.4 eV per atom on average, and a compound carries its elements' errors in proportion.", "The states at the Fermi level are averaged over about 0.1 eV.", "The formation energy is relative to ω-Zr (lower in r²SCAN than its usual form), ferromagnetic bcc Fe and fcc Ag.", "Our list of phases has no other structure of this formula, so none was compared.", "r²SCAN puts the magnetic metals Cr, Fe and Co too low in energy beside many of their compounds, so one that has been made can seem unstable, most of all where that element is among its competing phases. In our tests, the formation energies of CoSb, Co₂P, Zr₂Co, HfCo₂, FeGe, FeSi and Cr₃Si lay about 0.1 to 0.2 eV per atom above measured ones, but those of Pt's alloys with Cr or Fe (CrPt₃, FePt, FePt₃ and Fe₃Pt) lay about as far below.", "r²SCAN can give a metal moments that are too large, or that the real one lacks, and can choose the wrong order."], "values": {"formation_energy_eV_per_atom": -0.001, "energy_above_hull_meV_per_atom": 108, "cohesive_energy_eV_per_atom": 4.54, "band_gap_eV": 0.0, "states_at_fermi_level_per_eV_per_atom": 0.3, "unenhanced_sommerfeld_coefficient_mJ_per_K2_per_mol_of_atoms": 0.71, "density_g_per_cm3": 8.18, "volume_Å3_per_atom": 14.3, "magnetic_order": "ferrimagnetic", "kind_of_order_is_decided_in_this_method": true, "net_moment_μB_per_formula_unit": 9.04, "dimensions_of_bonding": 3, "is_polar": false, "nearest_neighbours_Å": {"Fe–Fe": 2.45, "Zr–Fe": 2.9, "Fe–Ag": 2.91}, "neighbours": {"Zr": "12 Fe at 2.90 Å and 4 Ag at 3.03 Å", "Fe": "6 Fe (3 at 2.45 and 3 at 2.50 Å), 3 Zr at 2.90 Å and 3 Ag at 2.91 Å [icosahedron]", "Ag": "12 Fe at 2.91 Å and 4 Zr at 3.03 Å"}, "lowest_mixture_of_other_formulas": [{"formula": "ZrFe5", "space_group": "F-43m", "share_of_atoms": 0.667, "formation_energy_eV_per_atom": -0.113, "structure_is_by_analogy": true}, {"formula": "ZrFe2", "space_group": "Fd-3m", "share_of_atoms": 0.167, "formation_energy_eV_per_atom": -0.199, "structure_is_from": "the Materials Project"}, {"formula": "Ag", "share_of_atoms": 0.167}], "energy_above_that_mixture_meV_per_atom": 108}, "structure": {"cell": {"a": 7.001}, "sites": [["Zr", "4a", 0, 0, 0], ["Fe", "16e", 0.6262, 0.6262, 0.6262], ["Ag", "4c", 0.25, 0.25, 0.25]], "relaxed_in": "r²SCAN", "before_relaxation": {"source": "a calculated one from the Alexandria database", "space_group": "F-43m", "cell": {"a": 6.965}, "sites": [["Zr", "4a", 0, 0, 0], ["Fe", "16e", 0.6254, 0.6254, 0.6254], ["Ag", "4c", 0.25, 0.25, 0.25]]}}, "run_times": {"relaxation_and_ground_state": ["The learned potential PET-OMat, first guess at the structure, which DFT may not use (6 atoms): 10 s on 4 vCPUs (AMD EPYC).", "r²SCAN single point, 2 runs (6 atoms, spin-polarised): 8 s (5×5×5 k-mesh) and 20 s (8×8×8 k-mesh, light settings) on 4 vCPUs (AMD EPYC).", "r²SCAN relaxation (6 atoms, 8×8×8 k-mesh, spin-polarised, 5 steps): 16 s on 4 vCPUs (AMD EPYC).", "r²SCAN relaxation, 2 runs (12 atoms, spin-polarised): 18 s (256 k-points, 6 steps) and 42 s (216 k-points, 7 steps) on 16 vCPUs.", "r²SCAN single point, 8 runs: from 8 s (6 atoms, 8×8×8 k-mesh, light settings) to 31 s (12 atoms, 256 k-points, spin-polarised, light settings) on 4 vCPUs, summing to 3.1 min.", "r²SCAN single point, 2 runs (12 atoms, spin-polarised): 13 s (256 k-points, light settings) and 14 s (500 k-points) on 16 vCPUs (AMD EPYC).", "r²SCAN single point with band energies (6 atoms, 1,024 k-points, bands at 96 k-points, spin-polarised): 25 s on 4 vCPUs (AMD EPYC).", "Together these used 41 vCPU-minutes."]}}